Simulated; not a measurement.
{"material": "amorphous Mo₅₂W₃₃B₁₅", "nominal_atomic_percent": {"B": 15.0, "Mo": 52.0, "W": 33.0}, "how_its_cells_were_made": "The learned potential PET-MAD-S 1.6 cooled 6 melts of about 100 atoms (starting temperature 4500 K) at 120 K/ps, with its pressure corrected to DFT's, to 45% of their starting temperature, and then to 300 K in a few ps. VASP, in r²SCAN at one k-point, without spin, then relaxed each glass's atoms and volume at 0 K. So fast a quench leaves more disorder than a real glass has, and the composition may really crystallise or unmix.", "cell": "Number 2 of 5. One cell's values scatter about the glass's.", "atoms_in_the_cell": {"B": 14, "Mo": 50, "W": 32}, "structure": {"method": "A learned potential's quench, relaxed in r²SCAN by VASP.", "cubic_cell_side_angstrom": 11.244, "positions_angstrom": {"B": [[2.28, 6.0, 7.01], [1.43, 9.64, 9.09], [0.25, 8.74, 7.9], [1.82, 5.42, 1.82], [8.3, 7.21, 8.13], [4.48, 7.85, 8.97], [1.26, 0.75, 6.83], [4.08, 4.55, 10.72], [8.72, 11.03, 8.62], [0.06, 6.03, 9.79], [10.45, 6.17, 5.49], [4.91, 3.88, 2.6], [2.21, 1.68, 2.59], [6.57, 1.86, 9.27]], "Mo": [[3.87, 5.64, 8.69], [3.74, 1.21, 6.68], [9.97, 8.06, 1.49], [9.8, 3.03, 1.45], [0.77, 2.67, 11.1], [3.03, 8.55, 4.03], [0.72, 10.55, 0.05], [9.21, 9.15, 7.2], [0.64, 9.36, 3.21], [7.78, 3.31, 10.88], [2.06, 7.52, 8.7], [3.51, 5.84, 5.12], [0.13, 8.15, 10.46], [9.87, 0.93, 10.66], [10.07, 3.9, 6.64], [8.99, 0.82, 6.37], [6.39, 8.38, 7.43], [10.96, 10.68, 5.34], [1.07, 7.65, 5.91], [3.39, 3.82, 6.9], [0.22, 2.24, 8.18], [5.78, 9.27, 10.21], [4.58, 1.52, 2.94], [0.86, 6.46, 3.5], [2.77, 1.03, 0.49], [0.07, 0.77, 2.33], [4.21, 6.97, 11.05], [8.61, 2.11, 8.53], [2.89, 10.47, 2.28], [7.83, 7.81, 3.09], [9.56, 5.07, 3.76], [2.29, 0.41, 4.62], [10.48, 6.65, 7.75], [8.54, 9.03, 9.79], [7.66, 9.65, 5.32], [5.35, 2.46, 0.48], [1.16, 4.62, 8.39], [7.16, 3.24, 2.71], [7.78, 1.04, 1.81], [5.27, 3.44, 4.86], [6.61, 11.08, 7.71], [6.46, 6.58, 9.32], [6.78, 1.06, 4.81], [11.03, 5.61, 0.95], [9.96, 8.1, 4.5], [7.71, 9.79, 1.13], [5.19, 11.03, 0.93], [2.91, 3.34, 4.09], [3.83, 7.76, 6.71], [7.38, 0.32, 10.45]], "W": [[10.91, 10.88, 8.37], [4.72, 10.29, 5.59], [0.5, 2.24, 5.33], [4.94, 8.4, 1.84], [6.11, 10.27, 3.28], [1.93, 9.92, 6.74], [0.66, 3.56, 2.85], [5.86, 5.45, 6.66], [6.19, 2.43, 7.09], [9.18, 10.59, 3.4], [7.07, 7.38, 0.52], [3.13, 9.5, 10.76], [1.87, 7.81, 1.35], [2.08, 0.53, 9.05], [5.83, 5.04, 0.79], [5.61, 7.78, 4.73], [5.69, 3.84, 9.23], [8.14, 6.69, 5.81], [9.08, 6.47, 10.21], [10.11, 4.07, 9.91], [1.95, 5.48, 10.81], [3.04, 3.61, 1.33], [9.48, 2.06, 3.99], [8.05, 4.85, 8.09], [3.0, 2.98, 9.62], [0.99, 4.88, 5.59], [8.46, 5.35, 1.42], [4.69, 0.8, 9.61], [6.39, 5.56, 3.64], [3.82, 6.05, 2.59], [4.05, 9.93, 8.22], [7.84, 3.75, 5.43]]}}, "density": {"method": "The volume that VASP's r²SCAN gave after the learned potential's quench.", "known_error": "Against 31 measured amorphous metals it was 3% high on average, and its root-mean-square error in a change was 9%.", "g_per_cm3": 12.7}, "resistivity": {"method": "Calculated by the Kubo–Greenwood formula, in r²SCAN without spin, by our plane-wave PAW DFT code, at 500 eV on a shifted 3×3×3 mesh. The formula's delta function is broadened to a half-width of 0.1 eV at 1/e of its height. The conductivity is averaged over the axes. The structure is VASP's relaxed one, with no thermal motion, so the temperature enters only by the Fermi function. Spin–orbit coupling, localisation beyond the cell, and a real sample's impurities, voids and surfaces are left out.", "known_error": "It narrowly missed our bar on 93 measured amorphous metals with under 40% of Mn, Fe and Co. It was about 10% low on average, and the root-mean-square error of the logarithm was 26% (32% among films), against 53% for one constant. By a split made afterwards, the 71 that are based on transition metals give 21% against 28%, with 83% of clearly different pairs in the right order, where our bar is 85%. All ten that measure over 300 µΩ cm came out at 0.4 to 0.7 of that. Only one of the 93 held nitrogen, and none was a boride or phosphide of an early transition metal.", "cautions": ["Some of these results are doubtful; see the notes after them."], "at_300_k_microohm_cm": 144.0, "at_other_broadenings_microohm_cm": {"0.05 eV": 158.0, "0.2 eV": 135.0, "0.4 eV": 126.0}, "notes_on_the_results": {"cautions": ["In this cell, the program found no broadening at which the conductivity is level at 300 K.", "Among the checked alloys that were calculated at 100 to 200 µΩ cm, one constant did as well as this method (22%), so a small difference from another such alloy may not be real."]}}, "density_of_states": {"method": "Our sums over the same levels, in r²SCAN without spin, by our plane-wave PAW DFT code, each broadened by exp(−x²/s²) with s = 0.15 eV, and counting both spins.", "known_error": "It wasn't checked against measurements. A measured Sommerfeld coefficient is larger than the bare one, by the electrons' coupling to vibrations and spins.", "at_the_fermi_level_per_ev_and_atom": 0.62}, "run_times": ["r²SCAN ground state and Kubo–Greenwood sums in our DFT code (96 atoms): 210 s on 16 vCPUs (AMD EPYC)."]}